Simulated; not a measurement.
{"formula": "RbPaAs2", "space_group": "R-3m", "property": "band gap", "method": {"name": "HSE06, without phonons or spin–orbit coupling, but for the values that name the coupling", "program": "dft", "known_error": "In our three tests on gaps that end in an empty f level, HSE06 without spin–orbit coupling lay 0 to 1.1 eV above the measured optical gap."}, "notes": ["HSE06's band edges were sought on its k-mesh, at points where the ground state's bands lie at or near their edges, and where its own levels pointed to a narrower gap. So a place that symmetry doesn't fix is usually taken from those bands, and is only rough.", "The change that spin–orbit coupling makes to the gap is from HSE06 made self-consistent with it.", "Coordinates of k are in the reciprocal axes of the conventional cell.", "The remaining notes are on the crystal's structure and ground state.", "Few compounds of Pa have been made, so a missing competing phase is likelier than usual."], "values": {"band_gap_eV": 1.92, "gap_type": "indirect", "valence_top_at": "near k = (0.19, 0.18, 1.4)", "conduction_bottom_at": "near k = (0.29, 0, 1.25)", "least_direct_gap_eV": 1.99, "least_direct_gap_at": "near k = (0.29, 0, 1.25)", "band_gap_with_spin_orbit_eV": 1.86, "least_direct_gap_with_spin_orbit_eV": 1.95}, "structure": {"cell": {"a": 4.267, "c": 23.606}, "sites": [["Rb", "3a", 0, 0, 0], ["Pa", "3b", 0, 0, 0.5], ["As", "6c", 0, 0, 0.2272]], "relaxed_in": "r²SCAN+rVV10", "starting_structure": "a calculated one from the Alexandria database"}, "ground_state": {"method": "r²SCAN+rVV10", "program": "dft", "energy_above_hull_meV_per_atom": 0, "band_gap_eV": 1.31, "band_gap_with_spin_orbit_eV": 1.22, "magnetic_order": "none"}, "notes_on_the_results": {"notes": ["At their nearest, the two edges' k-points lie 0.27 Å⁻¹ apart."]}, "run_times": {"this_property": ["HSE06 single point with band energies, 2 runs (4 atoms): 16 s (32 k-points, bands at 3 k-points) and 74 s (196 k-points, bands at 8 k-points) on 16 vCPUs (AMD EPYC).", "HSE06+SOC single point with band energies (4 atoms, 32 k-points, bands at 3 k-points): 59 s on 16 vCPUs (AMD EPYC).", "Together these used 40 vCPU-minutes."]}}